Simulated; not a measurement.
{"material": "amorphous SiO₂/largely crystalline HfO₂ with an oxide layer of 75% Eu and 25% U", "family": "dipole layers between amorphous silica and largely crystalline hafnia", "design": {"dopant": "Eu", "codopant": "U", "share": 25}, "added_cations_1e14_per_cm2": {"Eu": 5.44, "U": 1.81}, "method": "Learned potentials made this structure. NEP89 quenched the two films, and PET-MAD relaxed them, and then, with every mass set to 25 u, melted the middle of the stack at 5000 K, held it at 3200 K for 4.5 ps, cooled it to 1400 K in 9 ps and then to 100 K, and relaxed it. r²SCAN in VASP at 420 eV (PAW, Γ point, dipole correction) then relaxed it for up to 12 steps, towards 0.12 eV/Å. Atoms tagged 0 stayed where the potentials put them, and those tagged 2 moved as one body. A threshold shift is the vacuum step of a blank, which is the same stack with a layer of HfO₂, less this stack's. The learned potential is poor for open 4f shells, so it melted Y in place of Eu, and only the DFT relaxation tells the two apart. There Eu is trivalent, with its 4f electrons held in the core, so their levels are left out of the gap. Our DFT code has no PAW file of Eu, Gd or Yb with 4f in the core, so VASP calculated these cells. The undoped ones are our DFT code's.", "check_against_measurements": "This method missed its check: for six elements, differences between mean shifts were 0.32 V off, where 0.25 was allowed and predicting no change gives 0.44. That supports a large change's direction, and not its size. The other quantities are unchecked. No measured shift was compared for Eu. No measured shift was compared for U.", "limits": "There is no silicon channel, gate metal or fixed charge, and the layer was put at the interface by hand. The potentials have no explicit long-range electrostatics. PET-MAD's energies favour large dipoles more than r²SCAN's do, so it probably exaggerates differences between layers. The slab's free faces can set its gap. The melt's height is fixed by an assumed volume for each oxide, which the added thickness mostly repeats.", "note": "This is one small glass. Its step scatters from glass to glass by 0.6 to 1.2 V, depending on the layer, so only the mean of many is a prediction. A state's shares are of its weight inside VASP's PAW spheres, and another division would give other shares.", "zero_of_the_shifts": "The blank only adds HfO₂ to HfO₂, which should shift nothing, yet its vacuum step lies 0.26 ± 0.05 V from that of the stack with no layer, for an unknown cause. So the zero of these shifts is unsure by about that much, and those from the blank were mostly more negative than the measured ones.", "threshold_shift_of_all_cells_V": {"mean": -0.337, "standard_error": 0.071, "cells": 123, "mean_from_the_stack_with_no_layer": -0.099}, "r2SCAN": {"vacuum_step_hafnia_less_silica_eV": -1.566, "slab_gap_eV": 2.151, "highest_filled_state_shares": {"O": 0.89, "Si": 0.0, "Hf": 0.01, "U": 0.07, "Eu": 0.02}, "lowest_empty_state_shares": {"O": 0.04, "Si": 0.0, "Hf": 0.0, "U": 0.95, "Eu": 0.01}, "threshold_shift_V": 0.464, "largest_force_left_eV_per_angstrom": 0.47, "dopants": {"Eu": {"effective_coordination_number": 5.44, "oxygen_bond_angstrom": 2.322, "share_of_its_oxygens_on_Si": 0.38, "share_of_its_oxygens_on_Hf": 0.46}, "U": {"effective_coordination_number": 4.34, "oxygen_bond_angstrom": 1.998, "share_of_its_oxygens_on_Si": 0.36, "share_of_its_oxygens_on_Hf": 0.18}}, "Si_O_Si_bridges": 42, "oxygens_on_one_Si": 12, "O_O_bonds": 0}, "structure_from_the_learned_potentials": {"cell_angstrom": [10.5, 10.5, 30.0], "elements": "O Si O Si O O Si Si O Si O Si O O O O Si O O O O Si Si O O O Si O O O O O Si O O O O Si O O O O Si O O Si Si Si O O O Si O O Si O O O O O O Si Si O O O O O Si Si Si Si O O O O O Hf O Hf O Hf O O O O Hf O O O Hf O O O Hf Hf O O O O O Hf O O O Hf O O O O O Hf Hf Hf Hf Hf Hf O O Hf O O O O Hf Hf O Hf O O Hf O Hf O O O O Hf Hf Hf O O O O U O O Eu O O O O Eu O O U O O O Eu O O Eu O O Eu Eu", "tags": "11000111100000111010100001100110101010001001010000001100100111111111110012121112111122121221121111122122122212211212212221221212222211112212121111111111111111111111111", "positions_angstrom": [[4.778, 9.372, 13.428], [6.445, 2.402, 12.619], [5.775, 4.204, 5.687], [0.482, 7.724, 6.331], [7.397, 4.171, 7.697], [2.95, 3.907, 10.149], [5.804, 0.904, 10.16], [6.629, 5.683, 15.222], [9.038, 10.322, 20.941], [7.151, 4.893, 6.25], [1.87, 5.605, 8.566], [2.647, 4.184, 8.576], [4.549, 8.046, 6.588], [10.038, 4.964, 7.562], [6.626, 2.249, 9.672], [7.701, 5.169, 10.045], [6.624, 6.383, 9.832], [0.224, 9.252, 5.786], [7.605, 7.683, 9.853], [6.677, 8.81, 7.701], [6.246, 5.914, 13.672], [1.114, 0.074, 6.239], [10.056, 5.0, 5.931], [2.691, 8.866, 8.492], [0.391, 0.531, 7.607], [0.133, 1.359, 12.233], [2.741, 4.467, 11.679], [0.072, 7.45, 7.906], [1.223, 1.496, 5.458], [10.201, 5.865, 10.074], [0.067, 9.321, 11.373], [8.544, 4.627, 5.426], [3.084, 9.932, 9.742], [0.797, 4.043, 5.45], [6.458, 3.898, 12.027], [3.434, 2.932, 5.742], [6.819, 10.164, 9.982], [5.918, 7.465, 7.22], [4.088, 4.281, 7.841], [10.306, 6.548, 5.448], [6.259, 1.948, 16.564], [8.363, 1.619, 7.792], [0.286, 5.98, 8.587], [2.337, 3.064, 12.443], [2.669, 10.062, 6.292], [8.997, 5.187, 11.052], [9.507, 0.617, 8.414], [7.537, 9.067, 9.047], [5.611, 6.534, 8.512], [2.092, 7.518, 6.279], [8.942, 9.605, 8.519], [4.738, 3.371, 6.645], [5.642, 1.285, 11.729], [9.836, 1.072, 9.919], [7.131, 2.637, 8.182], [1.788, 3.089, 7.704], [9.447, 3.699, 11.573], [5.706, 2.26, 7.415], [6.842, 6.506, 6.282], [8.986, 6.239, 12.234], [4.375, 0.442, 9.487], [0.371, 0.318, 10.941], [5.63, 5.256, 12.347], [5.655, 6.294, 11.113], [4.087, 4.844, 12.544], [3.479, 9.035, 11.042], [6.222, 7.855, 19.545], [1.817, 0.368, 10.146], [3.397, 9.335, 12.65], [9.517, 2.515, 12.701], [1.808, 2.898, 6.066], [3.081, 8.616, 6.926], [6.562, 0.644, 19.439], [1.86, 8.939, 24.57], [8.625, 7.752, 20.693], [5.36, 8.937, 24.566], [5.284, 5.208, 16.003], [0.069, 7.975, 20.746], [10.024, 4.305, 17.812], [3.611, 2.54, 24.132], [9.678, 7.487, 16.842], [2.835, 2.155, 20.537], [8.937, 1.816, 18.563], [3.692, 3.668, 19.74], [3.613, 4.009, 22.741], [7.112, 4.008, 22.75], [7.243, 6.255, 20.324], [1.869, 6.496, 24.514], [1.742, 4.959, 20.936], [0.11, 4.012, 22.753], [7.109, 2.535, 24.136], [7.998, 1.902, 12.824], [7.48, 5.731, 18.45], [8.859, 6.495, 24.521], [3.591, 5.593, 20.324], [10.254, 0.865, 19.662], [1.768, 6.119, 16.762], [0.417, 9.104, 19.117], [0.884, 2.563, 20.027], [1.864, 3.688, 24.561], [7.114, 1.283, 22.55], [1.912, 7.48, 18.252], [3.618, 6.538, 22.555], [0.102, 1.286, 22.555], [3.759, 1.031, 15.512], [5.363, 5.127, 23.038], [0.108, 9.258, 22.756], [7.113, 6.536, 22.559], [8.901, 4.981, 20.836], [3.609, 9.258, 22.749], [8.858, 3.687, 24.569], [0.018, 4.511, 19.792], [8.776, 5.773, 17.0], [3.611, 7.789, 24.142], [3.465, 9.508, 20.241], [0.11, 7.791, 24.149], [8.86, 5.128, 23.045], [2.334, 7.763, 20.441], [5.361, 1.244, 24.502], [7.11, 7.788, 24.146], [3.609, 1.283, 22.55], [3.828, 7.648, 15.708], [7.112, 9.255, 22.751], [5.362, 6.494, 24.515], [9.913, 9.377, 17.19], [0.108, 2.54, 24.14], [5.245, 9.82, 21.03], [5.361, 10.371, 23.032], [0.112, 6.538, 22.564], [8.858, 8.939, 24.574], [1.858, 10.375, 23.038], [5.358, 3.686, 24.562], [7.205, 9.519, 20.278], [3.481, 8.92, 18.323], [3.403, 0.896, 19.175], [0.343, 6.483, 19.354], [1.858, 1.248, 24.506], [8.858, 10.375, 23.039], [7.239, 0.645, 17.644], [1.863, 5.128, 23.04], [2.433, 3.358, 15.222], [8.856, 1.245, 24.513], [1.854, 0.055, 20.964], [5.49, 5.382, 20.92], [1.949, 1.881, 13.995], [1.458, 8.771, 16.629], [8.376, 9.51, 18.481], [4.679, 3.166, 15.841], [1.746, 5.668, 11.867], [7.924, 4.7, 15.518], [8.85, 0.33, 16.21], [5.639, 2.36, 14.012], [5.47, 7.578, 17.398], [2.578, 0.242, 12.896], [7.117, 7.017, 16.015], [2.167, 7.071, 15.044], [3.67, 6.366, 18.554], [0.49, 6.762, 14.331], [1.087, 0.853, 15.409], [0.359, 7.294, 12.061], [2.359, 8.189, 13.228], [10.149, 2.819, 14.17], [5.634, 0.178, 14.869], [0.62, 0.731, 17.819], [6.013, 9.683, 16.778], [9.952, 2.22, 16.459], [2.645, 0.123, 17.108]]}, "structure_after_r2SCAN": {"cell_angstrom": [10.5, 10.5, 30.0], "elements": "O Si O Si O O Si Si O Si O Si O O O O Si O O O O Si Si O O O Si O O O O O Si O O O O Si O O O O Si O O Si Si Si O O O Si O O Si O O O O O O Si Si O O O O O Si Si Si Si O O O O O Hf O Hf O Hf O O O O Hf O O O Hf O O O Hf Hf O O O O O Hf O O O Hf O O O O O Hf Hf Hf Hf Hf Hf O O Hf O O O O Hf Hf O Hf O O Hf O Hf O O O O Hf Hf Hf O O O O U O O Eu O O O O Eu O O U O O O Eu O O Eu O O Eu Eu", "tags": "11000111100000111010100001100110101010001001010000001100100111111111110012121112111122121221121111122122122212211212212221221212222211112212121111111111111111111111111", "positions_angstrom": [[4.593, 9.158, 13.428], [6.426, 2.352, 12.721], [5.775, 4.204, 5.687], [0.482, 7.724, 6.331], [7.397, 4.171, 7.697], [2.879, 3.906, 10.164], [5.81, 0.881, 10.201], [6.468, 5.574, 15.235], [8.546, 9.57, 20.94], [7.151, 4.893, 6.25], [1.87, 5.605, 8.566], [2.647, 4.184, 8.576], [4.549, 8.046, 6.588], [10.038, 4.964, 7.562], [6.605, 2.227, 9.67], [7.658, 5.096, 10.002], [6.622, 6.357, 9.826], [0.224, 9.252, 5.786], [7.607, 7.656, 9.824], [6.677, 8.81, 7.701], [6.123, 5.95, 13.708], [1.114, 0.074, 6.239], [10.056, 5.0, 5.931], [2.691, 8.866, 8.492], [0.391, 0.531, 7.607], [0.105, 1.331, 12.237], [2.664, 4.366, 11.731], [0.072, 7.45, 7.906], [1.223, 1.496, 5.458], [10.168, 5.802, 10.064], [-0.012, 9.339, 11.316], [8.544, 4.627, 5.426], [3.043, 9.9, 9.775], [0.797, 4.043, 5.45], [6.429, 3.864, 12.156], [3.434, 2.932, 5.742], [6.83, 10.144, 10.011], [5.918, 7.465, 7.22], [4.088, 4.281, 7.841], [10.306, 6.548, 5.448], [6.272, 1.599, 16.694], [8.363, 1.619, 7.792], [0.286, 5.98, 8.587], [2.319, 2.933, 12.469], [2.669, 10.062, 6.292], [8.934, 5.11, 11.024], [9.507, 0.617, 8.414], [7.537, 9.067, 9.047], [5.611, 6.534, 8.512], [2.092, 7.518, 6.279], [8.942, 9.605, 8.519], [4.738, 3.371, 6.645], [5.661, 1.254, 11.776], [9.828, 1.104, 9.907], [7.131, 2.637, 8.182], [1.788, 3.089, 7.704], [9.419, 3.654, 11.586], [5.706, 2.26, 7.415], [6.842, 6.506, 6.282], [8.812, 6.185, 12.172], [4.372, 0.372, 9.582], [0.347, 0.331, 10.925], [5.579, 5.236, 12.366], [5.672, 6.255, 11.12], [4.037, 4.815, 12.499], [3.291, 8.956, 11.079], [5.727, 7.134, 19.562], [1.802, 0.376, 10.159], [3.192, 9.215, 12.692], [9.5, 2.479, 12.72], [1.808, 2.898, 6.066], [3.081, 8.616, 6.926], [6.102, -0.02, 19.542], [1.317, 8.181, 24.555], [8.093, 7.008, 20.708], [4.818, 8.179, 24.551], [5.067, 5.158, 15.979], [-0.466, 7.207, 20.763], [9.612, 3.625, 17.863], [3.068, 1.782, 24.117], [9.619, 6.756, 17.21], [2.386, 1.522, 20.552], [8.562, 1.092, 18.716], [3.174, 3.017, 19.694], [3.07, 3.251, 22.726], [6.57, 3.25, 22.735], [6.713, 5.526, 20.325], [1.326, 5.738, 24.499], [1.244, 4.211, 20.959], [-0.433, 3.254, 22.738], [6.567, 1.777, 24.121], [7.986, 1.874, 12.883], [7.088, 5.011, 18.473], [8.317, 5.737, 24.506], [3.04, 4.956, 20.31], [9.901, 0.077, 19.766], [1.48, 5.655, 16.544], [-0.126, 8.374, 19.166], [0.448, 1.847, 20.041], [1.321, 2.93, 24.547], [6.572, 0.525, 22.535], [1.304, 6.826, 18.179], [3.076, 5.779, 22.541], [-0.44, 0.528, 22.54], [3.599, 0.887, 15.524], [4.82, 4.368, 23.023], [-0.435, 8.5, 22.741], [6.571, 5.778, 22.544], [8.375, 4.245, 20.863], [3.066, 8.499, 22.734], [8.316, 2.928, 24.555], [-0.484, 3.758, 19.871], [8.463, 5.177, 17.129], [3.069, 7.03, 24.128], [2.911, 8.808, 20.246], [-0.433, 7.033, 24.134], [8.318, 4.369, 23.031], [1.789, 7.063, 20.449], [4.819, 0.485, 24.487], [6.568, 7.03, 24.131], [3.067, 0.524, 22.535], [3.45, 7.502, 15.653], [6.57, 8.497, 22.736], [4.819, 5.735, 24.5], [9.456, 8.742, 17.233], [-0.434, 1.781, 24.125], [4.708, 9.066, 21.013], [4.819, 9.613, 23.018], [-0.43, 5.78, 22.549], [8.316, 8.181, 24.559], [1.316, 9.617, 23.024], [4.815, 2.927, 24.548], [6.705, 8.798, 20.286], [2.91, 8.243, 18.346], [2.924, 0.22, 19.231], [-0.154, 5.711, 19.422], [1.316, 0.489, 24.492], [8.316, 9.617, 23.024], [6.86, 0.079, 17.796], [1.321, 4.37, 23.025], [2.525, 3.315, 15.146], [8.314, 0.486, 24.498], [1.286, -0.652, 20.953], [4.936, 4.69, 20.907], [1.851, 1.829, 14.097], [1.013, 8.26, 16.523], [7.831, 8.806, 18.45], [4.694, 2.96, 16.026], [1.618, 5.516, 12.05], [7.6, 4.401, 15.489], [8.408, -0.32, 16.216], [5.636, 2.227, 14.12], [5.005, 7.131, 17.377], [2.45, 0.15, 13.015], [7.032, 6.766, 16.191], [1.853, 6.782, 14.928], [3.061, 5.703, 18.548], [0.129, 6.652, 14.26], [0.95, 0.803, 15.58], [0.215, 7.271, 12.001], [2.105, 8.102, 13.251], [10.149, 2.726, 14.2], [5.544, -0.065, 14.87], [0.151, -0.061, 17.844], [5.424, 9.367, 16.839], [9.546, 1.608, 16.563], [2.404, -0.428, 17.013]]}, "run_times": ["melt and quench of 2 cells with the learned potential PET-MAD, 64 runs (167 atoms): 3,577 to 6,317 s each on 4 vCPUs (AMD EPYC, Intel Xeon).", "r²SCAN relaxation in VASP, 128 runs (167 atoms): 1,064 to 16,756 s each on 16 vCPUs (AMD EPYC, Intel Xeon).", "HSE06 single point in VASP, 4 runs (167 atoms): 1,799 to 2,546 s each on 16 vCPUs (AMD EPYC)."]}